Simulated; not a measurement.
{"formula": "Hf3NbZn2", "space_group": "P4/mmm", "property": "relaxed structure and formation energy", "method": {"name": "r²SCAN", "program": "dft", "known_error": "On alloys and other crystals with few anions or none in our tests, it missed measured formation enthalpies by 0.05 eV per atom and volumes by 1.5% on average. Its competing phases and elements may have used any of our builds. Put on one zero, their energies agreed within 0.13 meV per atom in nine of ten, but about one magnetic run in fifty ended in another state."}, "notes": ["A learned potential took the relaxation's first steps, and DFT finished it. No distortion of lower symmetry was looked for, except any that an order of spins or orbitals brings, so the crystal may be unstable against one.", "The values with spin–orbit coupling rest on a further run, with no atom moved. All the others leave it out.", "The hull is built from a list of measured and predicted phases of these elements, in the same method. Most of those were relaxed by a learned potential and then loosely by DFT, which in a few left the potential's cell as it was.", "In our tests the cohesive energies of 22 transition metals missed by 0.4 eV per atom on average, and a compound carries its elements' errors in proportion.", "The states at the Fermi level are averaged over about 0.1 eV.", "A label such as Hf1 counts that element's sites, in the structure's order.", "The formation energy is relative to hcp Hf, bcc Nb and hcp Zn.", "Our list of phases has no other structure of this formula, so none was compared."], "caution": "Some of these results are doubtful; see the notes after them.", "structure": {"cell": {"a": 3.341, "c": 10.005}, "sites": [["Hf", "1a", 0, 0, 0], ["Hf", "2g", 0, 0, 0.3295], ["Nb", "1d", 0.5, 0.5, 0.5], ["Zn", "2h", 0.5, 0.5, 0.1639]], "relaxed_in": "r²SCAN", "before_relaxation": {"source": "a calculated one from the Alexandria database", "space_group": "P4/mmm", "cell": {"a": 3.368, "c": 9.99}, "sites": [["Hf", "1a", 0, 0, 0], ["Hf", "2g", 0, 0, 0.33], ["Nb", "1d", 0.5, 0.5, 0.5], ["Zn", "2h", 0.5, 0.5, 0.164]]}}, "values": {"formation_energy_eV_per_atom": -0.133, "energy_above_hull_meV_per_atom": 50, "cohesive_energy_eV_per_atom": 4.88, "band_gap_eV": 0.0, "states_at_fermi_level_per_eV_per_atom": 0.91, "unenhanced_sommerfeld_coefficient_mJ_per_K2_per_mol_of_atoms": 2.16, "density_g_per_cm3": 11.29, "volume_Å3_per_atom": 18.62, "magnetic_order": "none", "list_of_orders": [{"order": "parallel spins", "energy_meV_per_magnetic_atom": -1.4}, {"order": "no moments", "energy_meV_per_magnetic_atom": 0}], "formation_energy_with_spin_orbit_eV_per_atom": -0.135, "band_gap_with_spin_orbit_eV": 0.0, "states_at_fermi_level_with_spin_orbit_per_eV_per_atom": 0.92, "dimensions_of_bonding": 3, "is_polar": false, "nearest_neighbours_Å": {"Hf–Zn": 2.88, "Hf–Nb": 2.91}, "neighbours": {"Hf1": "8 Zn at 2.88 Å and 6 Hf (2 at 3.30 and 4 at 3.34 Å)", "Hf2": "4 Zn at 2.89 Å, 4 Nb at 2.91 Å and 6 Hf (1 at 3.30, 4 at 3.34 and 1 at 3.41 Å)", "Nb": "8 Hf at 2.91 Å, 4 Nb at 3.34 Å and 2 Zn at 3.36 Å", "Zn": "8 Hf (4 at 2.88 and 4 at 2.89 Å), 5 Zn (1 at 3.28 and 4 at 3.34 Å) and 1 Nb at 3.36 Å"}, "lowest_mixture_of_other_formulas": [{"formula": "Hf2Zn", "space_group": "I4/mmm", "share_of_atoms": 0.75, "formation_energy_eV_per_atom": -0.202, "structure_is_from": "the Materials Project"}, {"formula": "Nb6Zn7", "space_group": "R-3m", "share_of_atoms": 0.155, "formation_energy_eV_per_atom": -0.204, "structure_is_from": "the Materials Project"}, {"formula": "Nb", "share_of_atoms": 0.095}], "energy_above_that_mixture_meV_per_atom": 50}, "notes_on_the_results": {"notes": ["In a separate calculation of its elastic constants at 0 K, a strain lowered the structure's energy, so it came out mechanically unstable. These values are for it undistorted.", "This is the lowest state found from seven collinear starts. The list's distances and energies, per Nb, are from rougher runs with fewer k-points, on the structure relaxed from parallel spins. With the two compared states relaxed and with the full k-points, the lowest of them loses its moments."]}, "run_times": {"relaxation_and_ground_state": ["The learned potential PET-MAD, first guess at the structure, which DFT may not use (6 atoms): 11 s on 4 vCPUs (Intel Xeon).", "r²SCAN single point, 19 runs: from 9 s (6 atoms, 288 k-points, light settings) to 67 s (12 atoms, 144 k-points, spin-polarised, light settings) on 4 vCPUs (AMD EPYC), summing to 7.3 min.", "r²SCAN relaxation, 3 runs (6 atoms): from 9 s (768 k-points, 4 steps) to 15 s (324 k-points, spin-polarised, 7 steps) on 16 vCPUs (AMD EPYC), summing to 38 s.", "r²SCAN single point with band energies (6 atoms, 392 k-points, bands at 196 k-points): 16 s on 4 vCPUs (AMD EPYC).", "r²SCAN single point with density of states (6 atoms, 144 k-points, 1,152-point k-mesh for the density of states): 13 s on 4 vCPUs (AMD EPYC).", "r²SCAN+SOC single point with density of states (6 atoms, 144 k-points, 1,152-point k-mesh for the density of states): 16 s on 16 vCPUs (AMD EPYC).", "Together these used 46 vCPU-minutes."]}}